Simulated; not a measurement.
{"formula": "Pb2Nb2O3(SeO3)4", "space_group": "C2/c", "property": "the gap and the moments in a hybrid functional", "method": {"name": "a hybrid functional, starting from the crystal as relaxed in r²SCAN", "program": "dft", "settings": {"hybrid": "PBE0"}, "run_in": "PBE0", "as_run": ["The DFT code calculated the crystal as relaxed in r²SCAN, with no atom moved, in PBE0, which has 25% exact exchange at every range, with the rest of exchange and correlation from PBE."], "in_general": "Bands and any moments are made self-consistent in the hybrid from the ground state's magnetic order, with atoms held and without spin–orbit coupling. The less a crystal screens, the more exact exchange it needs. In our tests against 125 nonmagnetic solids' measured gaps, HSE06 was mostly nearer where PBE0 gave under 5 eV, which averaged 0.5 too wide. PBE0 was nearer above. Beyond 6.5 eV both fell short. The DFT code gives the levels and the moments, and our own scripts find the band edges among them.", "caveats": ["Spin–orbit coupling, which is left out, may narrow this gap. In our tests on 186 insulators with lead, pooled over methods from PBE and r²SCAN to hybrids and G₀W₀, it took 0.3 eV off the gap in the median, and up to 1.4."]}, "notes": ["The DFT code calculated the crystal as relaxed in r²SCAN, with no atom moved, in PBE0, which has 25% exact exchange at every range, with the rest of exchange and correlation from PBE."], "values": {"band_gap_by_PBE0_in_eV": 4.59}, "structure": {"cell": {"a": 26.686, "b": 7.062, "c": 7.706, "beta": 94.37}, "sites": [["Pb", "8f", 0.2033, 0.1111, 0.3125], ["Nb", "8f", 0.071, 0.492, 0.2385], ["Se", "8f", 0.0797, 0.0754, 0.5147], ["Se", "8f", 0.1888, 0.3911, 0.9384], ["O", "4e", 0, 0.4974, 0.25], ["O", "8f", 0.0747, 0.2286, 0.6891], ["O", "8f", 0.0754, 0.2236, 0.3363], ["O", "8f", 0.0753, 0.4259, 0.0149], ["O", "8f", 0.1407, 0.0221, 0.5307], ["O", "8f", 0.1485, 0.4957, 0.2866], ["O", "8f", 0.217, 0.2343, 0.813], ["O", "8f", 0.2339, 0.4373, 0.4515]], "relaxed_in": "r²SCAN", "starting_structure": "a measured one from the Crystallography Open Database"}, "notes_on_the_results": {"notes": ["Band gap (PBE0): 4.59 eV, indirect, from a point near k = (0.47, 0.42, −0.15) to a point near k = (0, 0.25, 0). At their nearest, the two edges' k-points lie 0.22 Å⁻¹ apart. The least direct gap is 4.62 eV, at a point near k = (0.13, 0.37, −0.08). Spin–orbit coupling, which is left out, may narrow this gap. In our tests on 186 insulators with lead, pooled over methods from PBE and r²SCAN to hybrids and G₀W₀, it took 0.3 eV off the gap in the median, and up to 1.4. r²SCAN's own gap is 3.05 eV, and its least direct gap is 3.08 eV. Here k is in the reciprocal axes of the conventional cell."]}, "run_times": {"this_calculation": ["PBE0 single point with band energies (46 atoms, 9 k-points, bands at 9 k-points): 2.2 min on 32 vCPUs (Intel Xeon)."]}}